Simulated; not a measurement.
{"formula": "SrRh4In2Ge4", "space_group": "I-42m", "property": "electric field gradients and quadrupole couplings", "method": {"name": "r²SCAN", "program": "dft", "known_error": "In our tests on 74 crystals, 83 quadrupole couplings of various elements lay typically 10% from the measured ones, and within 25% four times in five, though small ones can be far off."}, "notes": ["The gradients are for atoms at rest. Vzz is the tensor's principal value of largest size. A coupling is the size of eQVzz/h, for the isotope's tabulated quadrupole moment Q (Stone, IAEA, INDC(NDS)-0833, 2021).", "Spin–orbit coupling is left out, which can move the gradients at and beside In. In our tests it moved some heavy elements' by next to nothing, and Bi's in Bi₂Se₃ by over half."], "caution": "Some of these results are doubtful; see the notes after them.", "values": {"sites": {"Sr": {"Vzz_1e21_V_per_m2": 0.76, "asymmetry": 0.0, "isotope": "87Sr", "quadrupole_coupling_size_MHz": 5.62, "highest_NQR_line_MHz": 0.937}, "Rh": {"Vzz_1e21_V_per_m2": -6.98, "asymmetry": 0.16}, "In": {"Vzz_1e21_V_per_m2": -21.7, "asymmetry": 0.53, "Vzz_axis": "at right angles to c", "isotope": "115In", "quadrupole_coupling_size_MHz": 405, "highest_NQR_line_MHz": 66.0}, "Ge": {"Vzz_1e21_V_per_m2": -19.0, "asymmetry": 0.19, "isotope": "73Ge", "quadrupole_coupling_size_MHz": 90.0, "highest_NQR_line_MHz": 15.0}}}, "structure": {"cell": {"a": 6.929, "c": 8.712}, "sites": [["Sr", "2a", 0, 0, 0], ["Rh", "8i", 0.1569, 0.1569, 0.3974], ["In", "4c", 0, 0.5, 0], ["Ge", "8i", 0.1834, 0.1834, 0.6923]], "relaxed_in": "r²SCAN", "starting_structure": "a calculated one, made by putting other elements into a structure from the Materials Project or the Crystallography Open Database and relaxing it with the learned potential PET-OMat"}, "ground_state": {"method": "r²SCAN", "program": "dft", "energy_above_hull_meV_per_atom": 3, "magnetic_order": "none"}, "notes_on_the_results": {"notes": ["By Löwdin's projections, In's p orbital along the axis of Vzz holds 0.77 electrons, and the two across it 0.54 each on average. These counts move charge from anions to cations, so they compare only between sites with like neighbours, and to about 0.03 electron. In our tests such counts followed large changes of a gradient, but not always those of about 10%.", "At Sr, Rh and Ge, a coarser mesh of k-points may change the gradient by up to a quarter, or by 0.04 × 10²¹ V/m² where it is small."]}, "run_times": {"this_property": ["r²SCAN single point with electric field gradients (11 atoms, 10×10×10 k-mesh): 13 s on 16 vCPUs (AMD EPYC).", "r²SCAN single point with electric field gradients (11 atoms, 432 k-points): 25 s on 4 vCPUs (AMD EPYC).", "r²SCAN single point (11 atoms, 432 k-points): 37 s on 4 vCPUs (AMD EPYC).", "Together these used 7.6 vCPU-minutes."]}}